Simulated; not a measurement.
{"material": "amorphous Al₂Sn₂O₇ on AlGaAs₂", "family": "amorphous insulators on silicon, germanium and other cubic channels", "design": {"channel": "AlGaAs2", "host": "Sn", "guest": "Al", "share": 0.5, "nitrogen": 0}, "what": "one cell of amorphous Al₂Sn₂O₇", "formula": "Al22Sn22O77", "method": "Quenched from the melt with the learned potential PET-MAD, which also gave the vibrations, and relaxed with its cell in r²SCAN (our DFT code). The gap with vibrations is from one snapshot, so its difference from the gap at rest is noisy. A gap is at Γ. It passes over one filled level for every 20 anions, and up to as many empty ones that are spread over fewer than ten atoms. The optical permittivity is from r²SCAN in VASP.", "check_against_measurements": {"summary": "This method failed its check, against internal photoemission from one group on 12 channels and photoemission from seven groups on silicon. Between channels, a change in the insulator's conduction edge over the channel's valence edge was 0.68 eV off (root mean square), where 0.5 was allowed and predicting no change gives 0.70. A change of insulator was 0.69 eV off for electrons, against 0.64, and 0.87 for holes, against 0.92. Without silica, both were about twice as far off as predicting no change. Against internal photoemission, the conduction edges of insulators other than silica lay 0.5 eV too low on silicon, on average, and 0.5 eV too high on germanium. Barriers for holes were 0.7 eV too high on average, and Al₂O₃'s and HfO₂'s on silicon 0.9 to 2.3 eV too high. Nine of the alloy channels weren't compared, SiGe among them. The channel's gap, which the barrier for electrons subtracts, is unchecked, as are the density, the permittivity and the bonds.", "properties": {}}, "caveats": ["By our own rule, a cell is partly crystallised if its cations' strongest Bragg peak is over half a perfect crystal's. Glassy ones have 0.15 to 0.4 of it, and some lie between.", "The hybrid's gaps of these glasses can miss those of real films by about 2 eV either way. Silica's is 9.9 eV against a measured 8.9 (Afanas'ev and Stesmans, 2000)."], "quench_ps": 13.8, "partly_crystallised": false, "density_g_cm3": 4.742, "optical_permittivity_zz": 3.312, "gap_ev": {"r2scan": 2.286, "hse06": 3.368, "dielectric_dependent_pbe0": 4.617, "dielectric_dependent_pbe0_with_vibrations": 4.438}, "cations": {"Al": {"anions_around": 4.455, "median_bond_angstrom": 1.799}, "Sn": {"anions_around": 5.5, "median_bond_angstrom": 2.051}}, "largest_force_left_ev_angstrom": 0.03, "structure_from_learned_potential": {"lattice_angstrom": [[11.669, 0.0, 0.0], [0.0, 11.669, 0.0], [0.0, 0.0, 11.669]], "sites_fractional": [["O", 0.6207, 0.3771, 0.3029], ["Al", 0.0068, 0.749, 0.0383], ["Sn", 0.2564, 0.5522, 0.6736], ["Al", 0.6092, 0.8802, 0.8863], ["Sn", 0.1143, 0.2642, 0.6055], ["O", 0.5675, 0.6339, 0.7025], ["O", 0.8715, 0.0353, 0.3103], ["O", 0.8691, 0.688, 0.0315], ["O", 0.5721, 0.4778, 0.5052], ["Sn", 0.3784, 0.674, 0.2666], ["O", 0.5188, 0.4232, 0.093], ["Sn", 0.916, 0.1434, 0.1719], ["O", 0.6771, 0.905, 0.0964], ["O", 0.2315, 0.8872, 0.0564], ["Sn", 0.345, 0.4532, 0.0909], ["Al", 0.5564, 0.9139, 0.1903], ["O", 0.1739, 0.6745, 0.5822], ["Al", 0.9065, 0.3809, 0.0767], ["O", 0.758, 0.6074, 0.3877], ["Sn", 0.776, 0.3865, 0.8271], ["O", 0.3618, 0.0273, 0.6275], ["O", 0.6888, 0.1944, 0.4187], ["O", 0.4985, 0.776, 0.1846], ["O", 0.8143, 0.3951, 0.4268], ["O", 0.2494, 0.4401, 0.95], ["O", 0.3095, 0.294, 0.1501], ["Sn", 0.73, 0.03, 0.4349], ["O", 0.2055, 0.1769, 0.4782], ["Sn", 0.0899, 0.976, 0.0534], ["O", 0.0769, 0.089, 0.1806], ["O", 0.2309, 0.3892, 0.5924], ["O", 0.1138, 0.3401, 0.3163], ["Sn", 0.6309, 0.2912, 0.1422], ["O", 0.1105, 0.6527, 0.007], ["O", 0.403, 0.4536, 0.7171], ["O", 0.2687, 0.7438, 0.3601], ["O", 0.382, 0.6234, 0.1041], ["O", 0.6143, 0.93, 0.329], ["Al", 0.9568, 0.3602, 0.3625], ["Sn", 0.5027, 0.1134, 0.6416], ["O", 0.1899, 0.9172, 0.4999], ["O", 0.6087, 0.3651, 0.8773], ["Sn", 0.2518, 0.2434, 0.3197], ["Al", 0.4704, 0.571, 0.7924], ["Sn", 0.4138, 0.3952, 0.5447], ["O", 0.6033, 0.9986, 0.5583], ["Al", 0.8038, 0.6629, 0.8944], ["Al", 0.3909, 0.8156, 0.7341], ["Sn", 0.8043, 0.2742, 0.548], ["O", 0.349, 0.6685, 0.774], ["O", 0.9906, 0.5082, 0.3311], ["O", 0.3189, 0.914, 0.8287], ["O", 0.9775, 0.2784, 0.4986], ["Al", 0.2503, 0.784, 0.5014], ["O", 0.0397, 0.2961, 0.7549], ["O", 0.5078, 0.2471, 0.5362], ["Sn", 0.2731, 0.0808, 0.8131], ["Al", 0.9147, 0.6096, 0.4154], ["O", 0.4531, 0.9833, 0.1138], ["O", 0.747, 0.4002, 0.0665], ["O", 0.6226, 0.1582, 0.7522], ["O", 0.0127, 0.8615, 0.9335], ["Al", 0.7447, 0.0286, 0.0365], ["Al", 0.5032, 0.6933, 0.0424], ["O", 0.7624, 0.9175, 0.717], ["Al", 0.5398, 0.2309, 0.8668], ["Al", 0.1104, 0.4763, 0.2406], ["O", 0.5034, 0.5771, 0.9343], ["O", 0.3101, 0.0989, 0.2652], ["O", 0.8954, 0.021, 0.0466], ["O", 0.028, 0.8397, 0.6652], ["O", 0.8969, 0.7017, 0.7869], ["O", 0.3929, 0.3296, 0.3824], ["Sn", 0.9834, 0.184, 0.8705], ["O", 0.3586, 0.5582, 0.5226], ["Sn", 0.0918, 0.504, 0.9393], ["Al", 0.6237, 0.4976, 0.9965], ["O", 0.2554, 0.5161, 0.2335], ["O", 0.9568, 0.2446, 0.0275], ["O", 0.9844, 0.738, 0.3872], ["O", 0.8028, 0.8745, 0.4435], ["O", 0.3385, 0.079, 0.9716], ["Al", 0.6852, 0.4732, 0.4006], ["O", 0.6429, 0.6382, 0.0814], ["Al", 0.2316, 0.0436, 0.5514], ["Al", 0.7623, 0.0822, 0.7613], ["O", 0.6351, 0.765, 0.5363], ["Al", 0.3609, 0.9233, 0.9934], ["O", 0.4823, 0.8241, 0.9597], ["Al", 0.6427, 0.8734, 0.6379], ["O", 0.7686, 0.3903, 0.6609], ["O", 0.5307, 0.2029, 0.016], ["O", 0.0143, 0.8449, 0.1585], ["O", 0.5232, 0.6654, 0.3715], ["Sn", 0.9226, 0.8791, 0.7868], ["O", 0.7154, 0.7808, 0.9195], ["O", 0.7263, 0.5401, 0.8819], ["Sn", 0.0171, 0.6717, 0.6585], ["O", 0.6845, 0.0155, 0.8997], ["O", 0.3856, 0.7843, 0.5822], ["O", 0.5287, 0.1878, 0.2419], ["O", 0.9267, 0.4398, 0.9222], ["Sn", 0.9218, 0.8649, 0.303], ["O", 0.1219, 0.0895, 0.9131], ["O", 0.9329, 0.5736, 0.5585], ["O", 0.4122, 0.1907, 0.7816], ["Al", 0.5445, 0.261, 0.375], ["O", 0.8141, 0.2203, 0.8385], ["O", 0.8997, 0.3059, 0.2294], ["Al", 0.7401, 0.7565, 0.086], ["O", 0.1649, 0.1099, 0.6789], ["O", 0.7855, 0.7747, 0.2333], ["O", 0.1078, 0.5543, 0.765], ["Sn", 0.6766, 0.7641, 0.369], ["O", 0.913, 0.0467, 0.7952], ["Sn", 0.5071, 0.6474, 0.5469], ["Sn", 0.3995, 0.144, 0.1243], ["O", 0.04, 0.4541, 0.108], ["O", 0.5378, 0.8731, 0.7484], ["O", 0.8012, 0.1132, 0.5996], ["O", 0.7387, 0.1526, 0.1268]]}, "structure_after_r2scan": {"lattice_angstrom": [[11.282, -0.254, -0.198], [-0.254, 11.925, -0.303], [-0.198, -0.303, 11.565]], "sites_fractional": [["O", 0.6212, 0.3738, 0.3074], ["Al", 0.0193, 0.7645, 0.0424], ["Sn", 0.2458, 0.5445, 0.66], ["Al", 0.605, 0.8762, 0.8854], ["Sn", 0.1138, 0.2479, 0.603], ["O", 0.5666, 0.6413, 0.6973], ["O", 0.8814, 0.0418, 0.3205], ["O", 0.875, 0.7005, 0.032], ["O", 0.5693, 0.4845, 0.5027], ["Sn", 0.373, 0.6677, 0.2577], ["O", 0.5237, 0.4247, 0.0943], ["Sn", 0.9188, 0.1559, 0.1884], ["O", 0.6846, 0.9047, 0.1021], ["O", 0.2282, 0.8997, 0.0565], ["Sn", 0.3465, 0.4382, 0.0932], ["Al", 0.5569, 0.9112, 0.1904], ["O", 0.1627, 0.666, 0.5739], ["Al", 0.9157, 0.3835, 0.0852], ["O", 0.7598, 0.6083, 0.3787], ["Sn", 0.7771, 0.3837, 0.8359], ["O", 0.3543, 0.0222, 0.6131], ["O", 0.69, 0.1896, 0.4189], ["O", 0.4876, 0.7771, 0.1788], ["O", 0.816, 0.4014, 0.4395], ["O", 0.2418, 0.4299, 0.9515], ["O", 0.3059, 0.2799, 0.1412], ["Sn", 0.7371, 0.0304, 0.4415], ["O", 0.1912, 0.1588, 0.4674], ["Sn", 0.0913, 0.994, 0.0633], ["O", 0.0908, 0.1163, 0.1992], ["O", 0.2208, 0.3811, 0.5806], ["O", 0.1162, 0.3397, 0.3218], ["Sn", 0.6374, 0.2952, 0.1437], ["O", 0.1177, 0.6664, 0.0023], ["O", 0.3992, 0.4545, 0.7075], ["O", 0.2529, 0.7294, 0.3458], ["O", 0.3738, 0.6111, 0.0934], ["O", 0.6176, 0.9251, 0.3324], ["Al", 0.9591, 0.3685, 0.3762], ["Sn", 0.497, 0.1176, 0.6318], ["O", 0.1689, 0.905, 0.4781], ["O", 0.6047, 0.3646, 0.8762], ["Sn", 0.2307, 0.2187, 0.3025], ["Al", 0.4696, 0.5744, 0.7837], ["Sn", 0.4099, 0.3933, 0.5359], ["O", 0.5993, 0.0002, 0.5562], ["Al", 0.8011, 0.6699, 0.8931], ["Al", 0.3811, 0.8076, 0.7272], ["Sn", 0.7994, 0.2754, 0.5499], ["O", 0.3437, 0.6644, 0.7654], ["O", 0.0064, 0.5112, 0.3525], ["O", 0.3047, 0.9053, 0.8168], ["O", 0.9733, 0.2756, 0.4983], ["Al", 0.2306, 0.7747, 0.4874], ["O", 0.0523, 0.2898, 0.7561], ["O", 0.5164, 0.2535, 0.5399], ["Sn", 0.2672, 0.0703, 0.8052], ["Al", 0.92, 0.6171, 0.4176], ["O", 0.4639, 0.982, 0.1046], ["O", 0.7541, 0.4023, 0.068], ["O", 0.6171, 0.1491, 0.7585], ["O", 0.0119, 0.8733, 0.9413], ["Al", 0.749, 0.0273, 0.0434], ["Al", 0.4959, 0.6894, 0.0362], ["O", 0.7632, 0.9237, 0.7139], ["Al", 0.5336, 0.2301, 0.8649], ["Al", 0.1221, 0.4747, 0.2578], ["O", 0.5036, 0.5731, 0.9271], ["O", 0.3169, 0.0878, 0.2562], ["O", 0.9064, 0.0296, 0.0619], ["O", 0.0436, 0.8427, 0.6799], ["O", 0.8926, 0.7136, 0.7876], ["O", 0.3863, 0.308, 0.3801], ["Sn", 0.9923, 0.1961, 0.8798], ["O", 0.3487, 0.5494, 0.5117], ["Sn", 0.0964, 0.5136, 0.9442], ["Al", 0.6235, 0.5002, 0.9964], ["O", 0.275, 0.5052, 0.2446], ["O", 0.9688, 0.2488, 0.0428], ["O", 0.9948, 0.7406, 0.3868], ["O", 0.8144, 0.8812, 0.4512], ["O", 0.3537, 0.0685, 0.957], ["Al", 0.6884, 0.4766, 0.4062], ["O", 0.6413, 0.6432, 0.0842], ["Al", 0.2168, 0.0308, 0.5379], ["Al", 0.763, 0.0834, 0.7671], ["O", 0.6335, 0.7688, 0.5327], ["Al", 0.3595, 0.9186, 0.9843], ["O", 0.4734, 0.8151, 0.952], ["Al", 0.6342, 0.8801, 0.6345], ["O", 0.7687, 0.3874, 0.6692], ["O", 0.5331, 0.2076, 0.0137], ["O", 0.0249, 0.8629, 0.1685], ["O", 0.5205, 0.6619, 0.3631], ["Sn", 0.9255, 0.8882, 0.7888], ["O", 0.7084, 0.779, 0.9199], ["O", 0.7353, 0.5386, 0.8888], ["Sn", 0.0164, 0.6771, 0.6698], ["O", 0.6868, 0.0098, 0.904], ["O", 0.3741, 0.7789, 0.5724], ["O", 0.5363, 0.1852, 0.2362], ["O", 0.9376, 0.4268, 0.9266], ["Sn", 0.938, 0.8729, 0.3179], ["O", 0.1298, 0.1001, 0.9223], ["O", 0.912, 0.5932, 0.5628], ["O", 0.4004, 0.1916, 0.773], ["Al", 0.5432, 0.256, 0.3734], ["O", 0.8164, 0.2224, 0.8454], ["O", 0.8958, 0.3174, 0.2374], ["Al", 0.7443, 0.7613, 0.0891], ["O", 0.1528, 0.0944, 0.6698], ["O", 0.7938, 0.7803, 0.2384], ["O", 0.1032, 0.5549, 0.7646], ["Sn", 0.6814, 0.7631, 0.3677], ["O", 0.9171, 0.0527, 0.8065], ["Sn", 0.5008, 0.6478, 0.5389], ["Sn", 0.4046, 0.137, 0.118], ["O", 0.0476, 0.4701, 0.1204], ["O", 0.5311, 0.872, 0.7451], ["O", 0.8046, 0.119, 0.6045], ["O", 0.7427, 0.1551, 0.1294]]}, "run_times": ["r²SCAN and HSE06 on the channel's crystal in our DFT code (8 atoms): 41 s on 16 vCPUs (AMD EPYC).", "melt, quench and vibrations of the glass with PET-MAD, 6 runs (121 atoms): 2,527 to 3,013 s each on 4 vCPUs (AMD EPYC).", "r²SCAN relaxation of the glass in our DFT code, 6 runs (121 atoms): 102 to 208 s each on 16 vCPUs (AMD EPYC, Intel Xeon).", "levels of the glass in our DFT code, once with HSE06 and twice with dielectric-dependent PBE0, 6 runs (121 atoms): 276 to 430 s each on 16 vCPUs (AMD EPYC, Intel Xeon).", "melt and quench of the insulator on the channel with PET-MAD, 10 runs (243 atoms): 783 to 2,420 s each on 16 vCPUs (AMD EPYC, Intel Xeon).", "r²SCAN relaxation of the stack in our DFT code, 10 runs (243 atoms): 183 to 547 s each on 16 vCPUs (AMD EPYC, Intel Xeon)."]}